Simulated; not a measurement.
{"formula": "Ca2Bi2O5", "space_group": "P-1", "property": "refractive index and optical absorption", "method": {"name": "r²SCAN by independent particles, moved to HSE06's gap, without excitons, local fields, phonons or spin–orbit coupling", "program": "dft", "known_error": "In our tests on 54 crystals with direct gaps over 1.2 eV, it missed the refractive index measured below the gap by 3% on average, while Abbe numbers were about a quarter too high, and absorption near the edge was often only half the measured."}, "notes": ["If p, d or f levels of Bi form a band edge, spin–orbit coupling mixes them, which can brighten a weak or forbidden transition, though not one that parity forbids, and can shrink the spread between polarisations.", "The onsets share the error of HSE06's gap. In our tests on 150 semiconductors to which it gave 1 to 4 eV, HSE06 missed the measured gap by 0.3 eV on average, and was up to about 1 eV too narrow in ionic ones.", "Coordinates of k are in the reciprocal axes of the conventional cell."], "caution": "Some of these results are doubtful; see the notes after them.", "structure": {"cell": {"a": 10.112, "b": 10.165, "c": 10.524, "alpha": 107.45, "beta": 116.87, "gamma": 93.32}, "sites": [["Ca", "2i", 0.0232, 0.4407, 0.3368], ["Ca", "2i", 0.071, 0.6709, 0.161], ["Ca", "2i", 0.1552, 0.9101, 0.9771], ["Ca", "2i", 0.2992, 0.2841, 0.1855], ["Ca", "2i", 0.3947, 0.653, 0.4848], ["Ca", "2i", 0.3993, 0.8426, 0.8538], ["Bi", "2i", 0.0727, 0.8116, 0.5341], ["Bi", "2i", 0.189, 0.0734, 0.3326], ["Bi", "2i", 0.2507, 0.1655, 0.8215], ["Bi", "2i", 0.2926, 0.5572, 0.0138], ["Bi", "2i", 0.3484, 0.4248, 0.6478], ["Bi", "2i", 0.4793, 0.9305, 0.3051], ["O", "2i", 0.0248, 0.0636, 0.7223], ["O", "2i", 0.0722, 0.5858, 0.9231], ["O", "2i", 0.1029, 0.1203, 0.1382], ["O", "2i", 0.12, 0.4239, 0.5786], ["O", "2i", 0.1362, 0.769, 0.7366], ["O", "2i", 0.152, 0.6708, 0.4081], ["O", "2i", 0.1949, 0.3403, 0.9668], ["O", "2i", 0.2228, 0.8829, 0.22], ["O", "2i", 0.3015, 0.959, 0.6773], ["O", "2i", 0.3254, 0.4049, 0.4339], ["O", "2i", 0.3315, 0.0897, 0.9968], ["O", "2i", 0.3251, 0.606, 0.232], ["O", "2i", 0.3991, 0.8324, 0.0724], ["O", "2i", 0.4286, 0.1331, 0.3409], ["O", "2i", 0.441, 0.638, 0.7257]], "relaxed_in": "r²SCAN", "starting_structure": "a calculated one from the Materials Project"}, "values": {"refractive_index_at_long_wavelengths": 2.11, "electronic_permittivity": 4.45, "refractive_index_at_589_nm": 2.19, "refractive_index_at_589_nm_by_polarisation": {"at 24° from b": 2.14, "at 32° from c": 2.19, "at 33° from a": 2.23}, "birefringence_at_long_wavelengths": 0.074, "birefringence_at_589_nm": 0.089, "abbe_number": 19, "onset_of_direct_absorption_at_1_per_μm_eV": 3.88, "onset_above_band_gap_eV": 0.13, "onset_of_direct_absorption_at_10_per_μm_eV": 4.25, "direct_absorption_at_589_nm_per_μm": 0, "efficiency_of_an_ideal_solar_cell_0.5_μm_thick_by_direct_absorption_percent": 0.1}, "ground_state": {"method": "r²SCAN", "program": "dft", "energy_above_hull_meV_per_atom": 7, "magnetic_order": "none"}, "notes_on_the_results": {"notes": ["Every transition is moved up by 0.66 eV, which makes the least direct gap 3.84 eV, as in HSE06. The band gap in HSE06 is 3.75 eV, and without phonons nothing is absorbed between the two.", "The transition across r²SCAN's least direct gap, at a point near k = (0.53, −0.35, 0.08), is weak: its Kane energy 2|p|²/m is 0.02 eV, as a mean over polarisations. The first transition at that point whose mean Kane energy is 1 eV or more lies 0.87 eV higher.", "Some polarisation reaches 1 per μm at 3.86 eV, and at 3.95 eV all of them do, a spread of 0.10 eV. The first polarisation lies at 44° from a and the last at 36° from b, 89° apart.", "Up to 11 eV, the mean ε₂, smoothed, has a peak of 5.4 at 7.4 eV.", "Spin–orbit coupling, which is left out, narrows the least direct gap by 0.06 eV, and may move the onsets by as much.", "The remaining notes are on the crystal's structure and ground state.", "Learned potentials relaxed some other structures of this formula and put them higher, and DFT didn't calculate them, so one may still be lower.", "Without spin–orbit coupling, a wide gap in r²SCAN of an oxide of Bi is typically within about 10% of the measured edge of absorption."]}, "run_times": {"this_property": ["HSE06 single point with band energies (54 atoms, 8 k-points, bands at 2 k-points): 52 s on 32 vCPUs (AMD EPYC).", "r²SCAN single point with independent-particle optics, 2 runs (54 atoms, 3×3×3 k-mesh): 66 s (1 k-point for the optics, 150 empty bands) and 35 min (241 empty bands) on 16 vCPUs (AMD EPYC).", "Together these used 10 vCPU-hours."]}}